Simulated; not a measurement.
{"formula": "BiCuO2", "space_group": "P2_1/m", "property": "self-trapping of a carrier as a small polaron", "of": {"carrier": "hole"}, "method": {"name": "r²SCAN+rVV10 supercell at one k-point, searched from several distortions in PBEsol, with the carrier's self-interaction avoided by taking its energy from an orbital of the distorted, neutral cell and its forces from a run with a twentieth of it", "program": "VASP 6.6.1, with our DFT code for the permittivities", "known_error": "In 34 cases in oxides and halides, of which only three were free holes, it agreed with measurement on whether a carrier traps itself."}, "notes": ["A starting distortion around a single atom was calculated for Cu, O and Bi.", "The values leave out spin–orbit coupling.", "The remaining notes are on the crystal's structure and ground state.", "r²SCAN binds monovalent Cu in oxides too weakly against divalent Cu and the metal, by about 0.1 eV for each Cu atom in our test against measurement. So it makes Cu₂O unstable against CuO and Cu, though the real one is stable.", "r²SCAN+rVV10 puts Cu's and Ag's filled d levels too high, so such a compound's gap is typically 0.8 to 1.5 eV too narrow, and can close."], "caution": "The crystal's structure or ground state is in some doubt; see the notes after the results.", "values": {"trapping_energy_eV": 0.0}, "structure": {"cell": {"a": 6.019, "b": 3.559, "c": 6.624, "beta": 117.71}, "sites": [["Bi", "2e", 0.0864, 0.25, 0.2723], ["Cu", "2e", 0.4667, 0.25, 0.8393], ["O", "2e", 0.1248, 0.25, 0.6964], ["O", "2e", 0.7994, 0.25, 0.9205]], "relaxed_in": "r²SCAN+rVV10", "starting_structure": "a calculated one from the Materials Project"}, "ground_state": {"method": "r²SCAN+rVV10", "program": "our DFT code", "energy_above_hull_meV_per_atom": 63, "magnetic_order": "none"}, "notes_on_the_results": {"notes": ["The supercell has 64 atoms, and its images lie 9.7 Å apart. In that cell, at one mean-value k-point, away from Γ, VASP relaxed seven starting distortions with PBEsol, in which none bound the hole, and then the likeliest of them with r²SCAN+rVV10. In r²SCAN+rVV10, at that k-point, the undistorted cell's highest filled orbital is 71% on Cu and 25% on O, counting only what lies within spheres about the atoms.", "No self-trapped hole was found. From the likeliest starting structure it spread too far to count as localised in both functionals, even when the forces that it exerts on the atoms were artificially increased. So the trapping energy is given as 0. A large polaron, wider than the cell, isn't ruled out.", "The remaining notes are on the crystal's structure and ground state.", "Learned potentials relaxed some other structures of this formula and put them higher, and DFT didn't calculate them, so one may still be lower."]}, "run_times": {"this_property": ["Our DFT code, r²SCAN single point, 2 runs (8 atoms): 7 s (80 k-points) and 12 s (288 k-points) on 4 vCPUs (AMD EPYC).", "Our DFT code, r²SCAN single point with band energies, 3 runs (8 atoms, 80 k-points): from 9 s (bands at 42 k-points) to 17 s (bands at 153 k-points) on 4 vCPUs (AMD EPYC), summing to 35 s.", "Our DFT code, r²SCAN DFPT Γ-point phonons, permittivity and Born charges with their ground state (8 atoms, 180 k-points, further k-points of its own for the field's response): 44 s on 16 vCPUs (AMD EPYC).", "pydefect, finite-size charge corrections: 2 s on 4 vCPUs (AMD EPYC)."]}}